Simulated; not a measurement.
{"formula": "IrSi3P2", "space_group": "P1", "property": "Pockels effect", "method": {"name": "r²SCAN perturbation theory for χ⁽²⁾, the Raman tensors, the Born charges and the vibrations at Γ, in a clamped cell at 0 K and at low optical frequency", "program": "The DFT code, with our own scripts for combining those by Veithen, Gonze and Ghosez's formula", "known_error": "In our tests on three crystals whose gaps in r²SCAN are under 1.5 eV, CdSe's r was 0.9 times the measured one, GaAs's 1.4 times, and CuCl's had the wrong sign."}, "notes": ["r is in Voigt's notation, with x along a and y in the plane of a and b. Symmetry gives the entries that aren't listed, and all change sign in the inverted crystal.", "Each largest value is over all polarisations of the light and directions of the field. The field's sense, which isn't given, is the one that makes r positive, and its parts' signs follow that.", "A field E changes the refractive index n by −n³rE/2.", "The electrons' and the ions' parts are given for the six largest entries only.", "The values leave out spin–orbit coupling."], "structure": {"cell": {"a": 5.12, "b": 5.512, "c": 7.581, "alpha": 94.83, "beta": 93.4, "gamma": 109.32}, "sites": [["Ir", "1a", 0, 0, 0], ["Ir", "1a", 0.1248, 0.2476, 0.3958], ["Si", "1a", 0.1921, 0.7263, 0.8242], ["Si", "1a", 0.339, 0.998, 0.2262], ["Si", "1a", 0.4796, 0.2811, 0.6398], ["Si", "1a", 0.6946, 0.6108, 0.0847], ["Si", "1a", 0.7762, 0.2468, 0.1703], ["Si", "1a", 0.8132, 0.8711, 0.4942], ["P", "1a", 0.3161, 0.3879, 0.8979], ["P", "1a", 0.4302, 0.6502, 0.3099], ["P", "1a", 0.6303, 0.965, 0.7504], ["P", "1a", 0.9207, 0.5218, 0.5714]], "relaxed_in": "r²SCAN", "starting_structure": "a calculated one from the Alexandria database"}, "values": {"largest_r_pm_per_V": 2.01, "largest_n3r_pm_per_V": 132, "largest_n3r_over_the_permittivity_along_the_field_pm_per_V": 6.75, "of_the_largest_r": {"light_polarised": "at θ = 21° from z and φ = 0° from x", "field": "at θ = 13° from z and φ = 28° from x", "electrons_part_pm_per_V": 1.87, "ions_part_pm_per_V": 0.15, "clamped_permittivity_along_the_field": 19.6, "vibrations_that_give_most": [{"frequency_cm-1": 195, "part_pm_per_V": 0.27, "kinetic_energy": "34% on Si, 34% on Ir and 32% on P"}]}, "r_pm_per_V": {"r33": 1.66, "r53": 0.75, "r12": 0.71, "r31": 0.63, "r61": 0.54, "r11": -0.51, "r52": 0.33, "r62": -0.3, "r41": 0.22, "r63": 0.21, "r22": -0.19, "r21": -0.15, "r43": -0.14, "r51": -0.11, "r32": -0.1, "r42": -0.09, "r13": 0.06, "r23": 0.04}, "electrons_parts_pm_per_V": {"r33": 1.56, "r53": 0.69, "r12": 0.55, "r31": 0.71, "r61": 0.54, "r11": -0.48}, "ions_parts_pm_per_V": {"r33": 0.1, "r53": 0.06, "r12": 0.16, "r31": -0.09, "r61": 0.0, "r11": -0.03}, "refractive_indices_for_light_polarised": {"at θ = 68° from z and φ = −160° from x": 3.774, "at θ = 74° from z and φ = 103° from x": 3.91, "at θ = 28° from z and φ = −20° from x": 4.039}}, "ground_state": {"method": "r²SCAN", "program": "dft", "energy_above_hull_meV_per_atom": 84, "magnetic_order": "none"}, "notes_on_the_results": {"notes": ["The electrons' response keeps r²SCAN's own gap, which is about 0.7 eV on its k-mesh, though a mesh can miss the band edges. The cell is clamped, as above its acoustic resonances, so the part that a piezoelectric strain adds is left out.", "The product n³r is largest for about the same light and field as r.", "The ratio of n³r to the clamped permittivity along the field is largest for about the same light and field as r.", "The remaining notes are on the crystal's structure and ground state.", "At its size, the gap in r²SCAN is typically 20 to 40% too narrow, by our tests, and can be under half the real one."]}, "run_times": {"this_property": ["r²SCAN DFPT Raman tensors and χ⁽²⁾ with their ground state (12 atoms, 60 k-points, 486-point k-mesh for the density and further k-points of its own for the field's response): 15 min on 16 vCPUs (Intel Xeon).", "r²SCAN DFPT Γ-point phonons, permittivity and Born charges with their ground state (12 atoms, 120 k-points, further k-points of its own for the field's response): 75 s on 16 vCPUs (AMD EPYC).", "Together these used 4.2 vCPU-hours."]}}